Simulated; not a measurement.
{"formula": "BaMg5As4", "space_group": "P-3m1", "property": "orbital make-up of the electronic states", "method": {"name": "r²SCAN, with Löwdin's projections of the states", "program": "our DFT code", "known_error": "In our tests on 61 crystals, our DFT code and VASP agreed within 0.05 eV on a centre and 1 point on a share nine times in ten, but another choice of orbitals often changes a share by 10 to 60% of itself, and typically moves a centre by 0.1 eV, or by 0.3 for an early metal's d and 0.7 for a metal's p."}, "notes": ["Our DFT code projects the states on free atoms' orbitals, made orthogonal by Löwdin's method, and our own script averages over energy, so counts and shares are approximate.", "A shell's centre is the mean energy of the middle 80% of its filled states, over all its element's atoms, and its marks are the means around their 10% and 90% points. Its count includes its share of the bonds, so a formally empty shell has one too.", "Energies are from the valence-band top, and states are counted down to −17 eV. A shell may have gaps between its marks, so its centre is a mean and needn't be a level. Weight in a distant band can pull a mark far out, and the centre too.", "The shares of the highest filled and the lowest empty state are means over any states that are degenerate with them. Those within 0.3 eV can differ, since a flatter band nearby can outweigh that state.", "The rest of the states lies in shells that aren't named, such as most elements' outer s, or in no orbital, as between the atoms. Most metals' empty p shells aren't projected on, so their neighbours' counts and shares take in part of that weight.", "The empty d shell of Ba is projected on for the shares, and not for the counts.", "The d shell of Ba is wide enough to take in part of the neighbours' states, so its weight in the filled states can be too high.", "These states are calculated without spin–orbit coupling, which would split Ba 5p.", "The remaining notes are on the crystal's structure and ground state.", "The gap in r²SCAN is typically 20 to 30% too narrow, by our tests."], "structure": {"cell": {"a": 4.373, "c": 14.499}, "sites": [["Ba", "1a", 0, 0, 0], ["Mg", "1b", 0, 0, 0.5], ["Mg", "2d", "1/3", "2/3", 0.2051], ["Mg", "2d", "1/3", "2/3", 0.6627], ["As", "2d", "1/3", "2/3", 0.3931], ["As", "2d", "1/3", "2/3", 0.8507]], "relaxed_in": "r²SCAN", "starting_structure": "a calculated one, made by putting other elements into a structure from the Materials Project or the Crystallography Open Database and relaxing it with the learned potential PET-OMat"}, "values": {"filled_shells": {"Ba 5p": {"electrons_per_atom": 6.0, "centre_eV": -13.21, "lower_mark_eV": -13.5, "upper_mark_eV": -12.4}, "As 4s": {"electrons_per_atom": 1.8, "centre_eV": -10.08, "lower_mark_eV": -10.7, "upper_mark_eV": -8.1}, "As 4p": {"electrons_per_atom": 5.0, "centre_eV": -1.96, "lower_mark_eV": -3.8, "upper_mark_eV": -0.7}}, "shares_within_0.3_eV_of_the_valence_band_top_percent": {"As 4p": 91, "Ba 5d": 3, "As 4s": 1, "the rest": 4}, "shares_within_0.3_eV_of_the_conduction_band_bottom_percent": {"Ba 5d": 69, "As 4p": 8, "As 4s": 1, "the rest": 23}, "shares_of_the_highest_filled_state_percent": {"As 4p": 95, "As 4s": 1, "the rest": 4}, "shares_of_the_lowest_empty_state_percent": {"Ba 5d": 72, "As 4p": 6, "As 4s": 1, "the rest": 21}}, "ground_state": {"method": "r²SCAN", "program": "our DFT code", "energy_above_hull_meV_per_atom": 27, "magnetic_order": "none"}, "notes_on_the_results": {"notes": ["The highest energy at which Ba 5p holds most of the states is −12.94 eV, and the next band begins 1.65 eV above that."]}, "run_times": {"this_property": ["Our DFT code, r²SCAN single point with density of states, 2 runs (10 atoms, 147 k-points, 900-point k-mesh for the density of states): 14 to 15 s each on 16 vCPUs (AMD EPYC).", "Of these, the runs added for the analysis of the shells (methods run: r²SCAN) used 3.7 vCPU-minutes.", "Of these, the runs added for the analysis of the band edges (methods run: r²SCAN) used 4.0 vCPU-minutes.", "A calculation may also rest on runs that weren't added for it."]}}